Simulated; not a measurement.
{"formula": "Ir2Al5", "space_group": "P6_3/mmc", "property": "surface energy and work function", "of": {"face": "(1 0 -1 1)", "termination": "half a plane of Al, with Al at 0.30 Å and 2 Ir at 0.61 Å beneath it as cut"}, "method": {"name": "r²SCAN on a slab", "program": "dft", "known_error": "In our r²SCAN tests, work functions were 0.2 eV too low on average and up to 0.7 (37 faces of 16 crystals), and five elements' mean surface energies within 21% of measurement; compounds' are untested."}, "notes": ["The surface stress is rough: in our test on one face of a metal, it went from 0.8 to 1.9 N/m with the mesh and the thickness.", "The cut leaves half of one plane on each side, and a face that ends in a whole plane can have very different values.", "The cut breaks 22.8 Al–Al (2.66 to 3.15 Å) and 20.4 Ir–Al (2.47 to 2.74 Å) bonds per nm², for the two new faces together.", "The slab is bare and stoichiometric. A learned potential (PET-OMat) chose its cut and starting positions, from which r²SCAN relaxed it. A reconstruction may have been missed, and no other thickness was tried.", "The values leave out spin–orbit coupling."], "values": {"surface_energy_J_per_m2": 1.84, "work_function_eV": 4.41, "tensile_surface_stress_averaged_over_directions_N_per_m": 1.8, "outer_atoms_move_out_from_slab_middle_A": {"Al": -0.07}}, "structure": {"cell": {"a": 7.978, "c": 7.836}, "sites": [["Ir", "2c", "1/3", "2/3", 0.25], ["Ir", "6h", 0.8683, 0.7366, 0.25], ["Al", "2a", 0, 0, 0], ["Al", "6h", 0.5252, 0.0504, 0.25], ["Al", "12k", 0.1891, 0.3782, 0.0636]], "relaxed_in": "r²SCAN", "starting_structure": "a guess, made by putting other elements into another crystal's structure, and relaxing or resizing it with learned potentials", "slab": {"atoms": 112, "thickness_A": 10.4, "surface_cell": {"a": 11.18, "b": 15.89, "gamma": 69.8}}}, "ground_state": {"method": "r²SCAN", "program": "dft", "energy_above_hull_meV_per_atom": 0, "magnetic_order": "none"}, "notes_on_the_results": {"notes": ["Another cut of this face gives 1.85 J/m², as the mean of its two sides."]}, "run_times": {"this_property": ["The learned potential PET-OMat, first guess at the structure, which DFT may not use (28 atoms): 13 s on 4 vCPUs (AMD EPYC).", "The learned potential PET-OMat, screening and relaxations of candidate slabs, 4 runs: from 2.1 min (at most 112 atoms, 1 face) to 5.4 min (at most 112 atoms, 9 faces) on 16 vCPUs (AMD EPYC), summing to 13 min.", "r²SCAN relaxation in a fixed cell, 6 runs (cell with vacuum): from 49 s (56 atoms, 25 k-points, 6 steps) to 8.0 min (112 atoms, 12 k-points, 8 steps) on 16 vCPUs, summing to 15 min.", "r²SCAN single point, 11 runs: from 20 s (28 atoms, 441 k-points) to 4.4 min (112 atoms, 20 k-points, cell with vacuum) on 16 vCPUs, summing to 23 min.", "Together these used 14 vCPU-hours.", "These runs were for 6 cuts of its faces together."]}}